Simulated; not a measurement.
{"formula": "Y3HfRh4", "space_group": "P4/mmm", "property": "plasma frequency and Fermi velocity", "method": {"name": "r²SCAN", "program": "The DFT code and BoltzTraP2 26.3.1", "known_error": "In our tests on 28 metals, its plasma frequencies missed the measured ones by 13% in the median and were mostly too high, most of all in the magnets Fe and FeSn, at 1.7 and 2.6 times the measured."}, "notes": ["BoltzTraP2 interpolated the bands from 5684 irreducible k-points. The sums over the Fermi surface are at 300 K, without spin–orbit coupling. The plasma frequency is Drude's, unscreened. All electrons are taken to have one mean free path λ, which isn't calculated. Correlations that make electrons heavier are left out."], "values": {"plasma_frequency_eV": 4.31, "rms_fermi_velocity_1e5_m_per_s": 5.23, "resistivity_times_mean_free_path_1e-16_ohm_m2": 15.3, "lowest_plasma_frequency_eV": 3.74, "highest_plasma_frequency_eV": 5.26, "resistivity_times_mean_free_path_along_best_axis_1e-16_ohm_m2": 11.4, "resistivity_times_mean_free_path_along_worst_axis_1e-16_ohm_m2": 18.4}, "structure": {"cell": {"a": 3.339, "c": 13.823}, "sites": [["Y", "1a", 0, 0, 0], ["Y", "2g", 0, 0, 0.2532], ["Hf", "1b", 0, 0, 0.5], ["Rh", "2h", 0.5, 0.5, 0.1285], ["Rh", "2h", 0.5, 0.5, 0.3915]], "relaxed_in": "r²SCAN", "starting_structure": "a calculated one from the Alexandria database"}, "ground_state": {"method": "r²SCAN", "program": "dft", "energy_above_hull_meV_per_atom": 6, "magnetic_order": "none"}, "notes_on_the_results": {"notes": ["The plasma frequency is 3.74 eV in the ab plane and 5.26 along c, with a root mean square of 4.31. On their own k-mesh, these sums have 0.50 states per eV and atom at the Fermi level.", "The resistivity times λ is 18.4 × 10⁻¹⁶ Ω m² in the ab plane and 11.4 along c, with a harmonic mean of 15.3."]}, "run_times": {"this_property": ["r²SCAN single point with band energies, 2 runs (8 atoms, 288 k-points): 16 s (bands at 63 k-points) and 22 s (bands at 144 k-points) on 4 vCPUs (AMD EPYC).", "r²SCAN single point with band energies, 14 runs (8 atoms, 288 k-points): from 9 s (bands at 360 k-points) to 21 s (bands at 1,136 k-points) on 16 vCPUs (AMD EPYC), summing to 3.9 min.", "BoltzTraP2, band interpolation and Boltzmann transport, 5 runs (8 atoms, 8 bands): from 9 s (63 irreducible k-points) to 35 s (2,100 irreducible k-points) on 4 vCPUs (Intel Xeon), summing to 76 s.", "BoltzTraP2, band interpolation and Boltzmann transport (8 atoms, 8 bands, 5,684 irreducible k-points): 2.7 min on 32 vCPUs (Intel Xeon).", "Together these used 2.6 vCPU-hours."]}}